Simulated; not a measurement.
{"formula": "Zr3RhGa3Ge2", "space_group": "P-62m", "property": "orbital make-up of the electronic states", "method": {"name": "r²SCAN, with Löwdin's projections of the states", "program": "our DFT code", "known_error": "In our tests on 61 crystals, our DFT code and VASP agreed within 0.05 eV on a centre and 1 point on a share nine times in ten, but another choice of orbitals often changes a share by 10 to 60% of itself, and typically moves a centre by 0.1 eV, or by 0.3 for an early metal's d and 0.7 for a metal's p."}, "notes": ["Our DFT code projects the states on free atoms' orbitals, made orthogonal by Löwdin's method, and our own script averages over energy, so counts and shares are approximate.", "A shell's centre is the mean energy of the middle 80% of its filled states, over all its element's atoms, and its marks are the means around their 10% and 90% points. Its count includes its share of the bonds, so a formally empty shell has one too.", "Energies are from the Fermi level, and states are counted down to −12 eV, or −17 for Zr 4d, Ga 4s, Ga 4p, Ge 4s and Ge 4p. A shell may have gaps between its marks, so its centre is a mean and needn't be a level. Weight in a distant band can pull a mark far out, and the centre too.", "Densities of states are of both spins, and are converged to about 5%, except beside narrow peaks and in dips. Those at the Fermi level are averaged over about 0.1 eV, so beside a steep edge they take in its tail.", "The rest of the states lies in shells that aren't named, such as most elements' outer s, or in no orbital, as between the atoms. Most metals' empty p shells aren't projected on, so their neighbours' counts and shares take in part of that weight."], "caution": "The crystal's structure or ground state is in some doubt; see the notes after the results.", "values": {"filled_shells": {"Zr 4d": {"electrons_per_atom": 3.1, "centre_eV": -2.61, "lower_mark_eV": -6.9, "upper_mark_eV": -0.3}, "Rh 4d": {"electrons_per_atom": 8.3, "centre_eV": -3.4, "lower_mark_eV": -5.1, "upper_mark_eV": -1.8}, "Ga 4s": {"electrons_per_atom": 1.0, "centre_eV": -7.75, "lower_mark_eV": -10.9, "upper_mark_eV": -3.3}, "Ga 4p": {"electrons_per_atom": 2.2, "centre_eV": -4.23, "lower_mark_eV": -9.3, "upper_mark_eV": -1.2}, "Ge 4s": {"electrons_per_atom": 1.2, "centre_eV": -9.83, "lower_mark_eV": -11.5, "upper_mark_eV": -5.4}, "Ge 4p": {"electrons_per_atom": 2.9, "centre_eV": -3.97, "lower_mark_eV": -7.5, "upper_mark_eV": -2.0}}, "states_at_the_fermi_level_per_eV_per_atom": 0.58, "mean_states_per_eV_per_atom_in_ranges_from_the_fermi_level": {"−1.5 to 0 eV": 0.36, "−0.3 to 0 eV": 0.58, "0 to 0.3 eV": 0.64, "0 to 1.5 eV": 0.58}, "shares_at_the_fermi_level_percent": {"Zr 4d": 66, "Ga 4p": 11, "Rh 4d": 9, "Ge 4p": 6, "Ga 4s": 3, "Ge 4s": 1, "the rest": 5}, "states_at_the_fermi_level_per_eV_per_atom_of_its_element": {"Zr 4d": 1.14, "Rh 4d": 0.48, "Ga 4s": 0.045, "Ga 4p": 0.19, "Ge 4s": 0.02, "Ge 4p": 0.16}}, "structure": {"cell": {"a": 6.708, "c": 3.978}, "sites": [["Zr", "3f", 0.4203, 0, 0], ["Rh", "1a", 0, 0, 0], ["Ga", "3g", 0.7613, 0, 0.5], ["Ge", "2d", "1/3", "2/3", 0.5]], "relaxed_in": "r²SCAN", "starting_structure": "a calculated one from the Alexandria database"}, "ground_state": {"method": "r²SCAN", "program": "our DFT code", "energy_above_hull_meV_per_atom": 101, "magnetic_order": "ferromagnetic", "kind_of_order_is_decided_in_this_method": false}, "notes_on_the_results": {"notes": ["Within 1.5 eV of the Fermi level the density of states, per eV and atom and averaged over about 0.1 eV, is highest (0.69) at +0.10 eV. Within 1.5 eV of the Fermi level it is lowest (0.23) at −0.95 eV.", "The remaining notes are on the crystal's structure and ground state.", "The magnetic order is undecided, since the lowest states are too close to rank with confidence. DFT often gives a metal weak moments that the real one lacks, so this one's may not be real."]}, "run_times": {"this_property": ["Our DFT code, r²SCAN single point with density of states (9 atoms, 324 k-points, 2,448-point k-mesh for the density of states, spin-polarised): 56 s on 16 vCPUs (AMD EPYC)."]}}